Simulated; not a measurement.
{"formula": "SbPS4", "space_group": "P2_1/m", "property": "refractive index and optical absorption", "method": {"name": "r²SCAN+rVV10 by independent particles, moved to HSE06's gap, without excitons, local fields, phonons or spin–orbit coupling", "program": "dft", "known_error": "In our tests on 54 crystals with direct gaps over 1.2 eV, it missed the refractive index measured below the gap by 3% on average, while Abbe numbers were about a quarter too high, and absorption near the edge was often only half the measured."}, "notes": ["Local fields would lower the index and the absorption most for light polarised perpendicular to its chains. If p, d or f levels of Sb form a band edge, spin–orbit coupling mixes them, which can brighten a weak or forbidden transition, though not one that parity forbids, and can shrink the spread between polarisations.", "The onsets share the error of HSE06's gap. In our tests on 150 semiconductors to which it gave 1 to 4 eV, HSE06 missed the measured gap by 0.3 eV on average, and was up to about 1 eV too narrow in ionic ones.", "Coordinates of k are in the reciprocal axes of the conventional cell.", "The remaining notes are on the crystal's structure and ground state.", "The gap in r²SCAN+rVV10 is typically 20 to 30% too narrow, by our tests."], "caution": "Some of these results are doubtful; see the notes after them.", "structure": {"cell": {"a": 5.763, "b": 8.346, "c": 6.222, "beta": 90.95}, "sites": [["Sb", "2e", 0.0928, 0.25, 0.1986], ["P", "2e", 0.8489, 0.25, 0.6599], ["S", "2e", 0.199, 0.25, 0.5934], ["S", "2e", 0.7021, 0.25, 0.3513], ["S", "4f", 0.2524, 0.5631, 0.158]], "relaxed_in": "r²SCAN+rVV10", "starting_structure": "a calculated one from the Open Quantum Materials Database"}, "values": {"refractive_index_at_long_wavelengths": 2.8, "electronic_permittivity": 7.86, "refractive_index_at_589_nm": 3.4, "refractive_index_at_589_nm_by_polarisation": {"at 11° from a": 2.67, "at 10° from c": 2.99, "along b": 4.32}, "birefringence_at_long_wavelengths": 0.742, "birefringence_at_589_nm": 1.655, "abbe_number": null, "onset_of_direct_absorption_at_1_per_μm_eV": 2.23, "onset_above_band_gap_eV": 0.21, "onset_of_direct_absorption_at_10_per_μm_eV": 2.45, "direct_absorption_at_589_nm_per_μm": 0, "efficiency_of_an_ideal_solar_cell_0.5_μm_thick_by_direct_absorption_percent": 16.0}, "ground_state": {"method": "r²SCAN+rVV10", "program": "dft", "energy_above_hull_meV_per_atom": 78, "magnetic_order": "none"}, "notes_on_the_results": {"notes": ["Every transition is moved up by 0.53 eV, which makes the least direct gap 2.20 eV, as in HSE06. The band gap in HSE06 is 2.01 eV, and without phonons nothing is absorbed between the two.", "The transition across r²SCAN+rVV10's least direct gap, at a point near k = (0.5, 0.44, −0.5), is weak: its Kane energy 2|p|²/m is 0.55 eV, as a mean over polarisations. The first transition at that point whose mean Kane energy is 1 eV or more lies 0.05 eV higher.", "Some polarisation reaches 1 per μm at 2.20 eV, and at 2.57 eV all of them do, a spread of 0.37 eV. The first polarisation lies at 18° from c and the last at 17° from a, 88° apart.", "Up to 9 eV, the mean ε₂, smoothed by 0.1 eV, has peaks of 12 at 2.7 eV, 7.6 at 5.2 eV and 7.0 at 6.4 eV.", "The mean index rises by 1.0984 from 656 to 486 nm, for an Abbe number of 2.2, which doesn't count, since the crystal absorbs at or near those wavelengths.", "Sunlight (AM1.5G) offers 14.3 mA/cm² above the band gap of 2.01 eV, of which a film 500 nm thick on a mirror, with no reflection at its front, absorbs 10.2 by direct transitions. With only the radiative loss of a perfect absorber with that gap, a film's efficiency would be 16.0%.", "Spin–orbit coupling, which is left out, narrows the least direct gap by 0.09 eV, and may move the onsets by as much.", "The remaining notes are on the crystal's structure and ground state.", "Started from a learned potential's guess instead, DFT relaxes the crystal into another form, with space group P2_1/m and 23.96 Å³ per atom, which is 34 meV per atom lower.", "The crystal lies 78 meV per atom above another structure of this formula, a measured one (COD 4101248) in space group P-1."]}, "run_times": {"this_property": ["HSE06 single point with band energies (12 atoms, 60 k-points, bands at 11 k-points): 24 s on 16 vCPUs (AMD EPYC).", "r²SCAN+rVV10 single point with independent-particle optics (12 atoms, 60 k-points, 99 bands, k·p interpolation between the k-points): 50 s on 4 vCPUs (AMD EPYC).", "r²SCAN+rVV10 single point with independent-particle optics (12 atoms, 60 k-points, 1 k-point for the optics, 22 empty bands): 25 s on 4 vCPUs (AMD EPYC).", "Together these used 11 vCPU-minutes."]}}